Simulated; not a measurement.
{"formula": "MnGe2F6", "space_group": "P2_1/c", "property": "effective masses", "method": {"name": "r²SCAN+U without spin–orbit coupling or phonons, as the bare bands' conductivity masses, averaged over each edge's carriers at 300 K", "program": "The DFT code and BoltzTraP2 26.3.1"}, "notes": ["A carrier's mass is the harmonic mean over directions.", "The distance to the next band is the least at one k-point, among the states within 0.1 eV of the edge.", "The moments are held in their order, which a real crystal may have lost at 300 K. Another order, even of nearly the same energy, can halve or double a heavy mass.", "Values are capped at 50 mₑ. A heavier mass is only rough, and the interpolation's noise can make it far too light.", "These masses can depend strongly on the U, and with the same U two codes differed by a quarter in one of our tests. Real carriers in such a crystal may hop as small polarons, which are left out.", "Coordinates of k are in the reciprocal axes of the conventional cell.", "The remaining notes are on the crystal's structure and ground state.", "In our tests on five chlorides and bromides, the gap in r²SCAN with a U was up to 1.5 eV too narrow. We have tested no fluoride, whose gap may be several eV too narrow.", "r²SCAN+U can choose the wrong magnetic order, or give one to a crystal that really has none."], "caution": "Some of these results are doubtful; see the notes after them.", "values": {"electron_mass_mₑ": 1.4, "electron_masses_by_direction_mₑ": {"at 9° from the normal to the ab plane": 1.0, "along b": 1.6, "at 9° from a": 1.7}, "electron_density_of_states_mass_mₑ": 2.1, "effective_density_of_conduction_states_at_300_K_per_cm3": 7.5e+19, "conduction_bottom_at": "near k = (0.48, 0, −0.38)", "distance_to_the_next_conduction_band_of_its_spin_eV": 0.08, "hole_mass_mₑ": 5.5, "hole_masses_by_direction_mₑ": {"along b": 3.8, "along a": 3.9, "normal to the ab plane": "over 50"}, "hole_density_of_states_mass_mₑ": 5.9, "effective_density_of_valence_states_at_300_K_per_cm3": 3.6e+20, "valence_top_at": "near k = (0.48, 0, −0.38)", "distance_to_the_next_valence_band_of_its_spin_eV": 0.21}, "structure": {"cell": {"a": 5.07, "b": 5.927, "c": 10.871, "beta": 114.17}, "sites": [["Mn", "2a", 0, 0, 0], ["Ge", "4e", 0.3469, 0.1218, 0.3456], ["F", "4e", 0.2415, 0.2132, 0.1667], ["F", "4e", 0.2378, 0.096, 0.887], ["F", "4e", 0.2825, 0.7626, 0.6087]], "relaxed_in": "r²SCAN+U (U = 1.7 eV on Mn)", "starting_structure": "a guess, made by putting other elements into another crystal's structure, and relaxing or resizing it with learned potentials"}, "ground_state": {"method": "r²SCAN+U", "program": "dft", "energy_above_hull_meV_per_atom": 44, "magnetic_order": "antiferromagnetic"}, "notes_on_the_results": {"notes": ["Holes, whose edge lies at a point near k = (0.48, 0, −0.38): 3.75 mₑ along b, 3.88 along a and 52 normal to the ab plane, with a harmonic mean of 5.52. Their density-of-states mass, with all bands and valleys, is 5.91 mₑ. At the edge's own wavevector, the next band of its spin lies 0.39 eV lower. Among the states within 0.1 eV of the edge, that vertical distance falls to about 0.21 eV.", "The remaining notes are on the crystal's structure and ground state.", "The crystal's relaxation moved far from the starting structure."], "on_the_method": {"known_error": "We have no test on magnets or on bands as narrow as its holes', whose masses depend strongly on the functional and the U, and whose real carriers often hop as small polarons."}}, "run_times": {"this_property": ["r²SCAN+U single point with band energies, 6 runs (18 atoms, 140 k-points, spin-polarised): from 22 s (bands at 1 k-point) to 73 s (bands at 320 k-points) on 16 vCPUs (AMD EPYC), summing to 5.0 min.", "BoltzTraP2, band interpolation and Boltzmann transport (18 atoms, 12 bands, 603 irreducible k-points): 8 s on 4 vCPUs (AMD EPYC).", "Together these used 80 vCPU-minutes."]}}